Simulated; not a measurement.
{"formula": "AlO(OH)", "space_group": "Pmn2_1", "property": "phonon spectrum", "method": {"name": "harmonic phonons by finite displacements in r²SCAN", "program": "The DFT code for the forces and phonopy 4.13 for the interpolation, with our own scripts for the force constants and sums", "known_error": "In our tests of r²SCAN on insulators without moments, the highest optical frequency at Γ, without any longitudinal shift, was typically 1.3% from the measured one (91 crystals) and the entropy at 298 K 1.2% (62), with nine in ten within about 6 and 4%, but one soft polar mode was 30% too low."}, "notes": ["The force constants are from frozen waves at 15 distinct wavevectors, on a superlattice that is at least 11 Å across.", "The LO–TO splitting is from Born charges and ε∞ found by perturbation theory with r²SCAN.", "The optical frequencies at Γ are without the shift of the longitudinal modes.", "The sums over the modes are given whether or not the crystal survives to each temperature, and leave out anharmonicity and thermal expansion.", "An instability between the calculated wavevectors could be missed, as could a weak one to a uniform strain.", "The Debye temperature is that of a Debye spectrum with the same mean frequency, and can lie far from the usual one, which rests on the sound waves.", "The dispersion's lines are in the reciprocal axes of the conventional cell, and run from Γ up to the wave that doubles the primitive cell. A point with * is interpolated, which is least sure for the lowest branches, and can make a real mode imaginary. At ζ = 0 the longitudinal modes have their shift for that direction.", "Wavevectors q are in the reciprocal axes of the conventional cell.", "The remaining notes are on the crystal's structure and ground state.", "The measured crystal that matches it was made under high pressure, and may be only metastable at normal pressure.", "A real form can lie above another if it is made at high pressure or temperature. DFT can also misrank two forms, as r²SCAN puts rutile above anatase, and hcp Co above bcc.", "The gap in r²SCAN is typically 20 to 30% too narrow, by our tests."], "structure": {"cell": {"a": 2.832, "b": 4.226, "c": 4.715}, "sites": [["Al", "2a", 0, 0.2235, 0], ["O", "2a", 0, 0.0008, 0.3413], ["O", "2a", 0, 0.5009, 0.6454], ["H", "2a", 0, 0.3068, 0.5176]], "relaxed_in": "r²SCAN", "starting_structure": "a measured one from the Crystallography Open Database"}, "values": {"has_imaginary_modes": false, "highest_frequency_cm-1": 2934, "optical_frequencies_at_gamma_cm-1": [286, 320, 382, 387, 395, 400, 415, 457, 537, 544, 570, 601, 641, 641, 756, 1134, 1169, 1356, 1404, 2700, 2734], "highest_longitudinal_frequency_at_gamma_cm-1": 2934, "frequencies_at_zone_boundary_cm-1": {"q = (0, 1/2, 0)": [194, 227, 243, 263, 297, 324, 375, 392, 432, 434, 509, 522, 545, 558, 633, 675, 680, 808, 1143, 1164, 1387, 1403, 2804, 2815], "q = (0, 0, 1/2)": [197, 197, 225, 225, 327, 327, 394, 394, 450, 450, 529, 529, 552, 552, 622, 622, 771, 771, 1151, 1151, 1386, 1386, 2757, 2757], "q = (0, 1/2, 1/2)": [234, 234, 257, 257, 371, 371, 374, 374, 445, 445, 480, 480, 552, 552, 701, 701, 726, 726, 1153, 1153, 1365, 1365, 2767, 2767], "q = (1/2, 1/2, 0)": [272, 272, 291, 291, 394, 394, 441, 441, 462, 462, 509, 509, 605, 605, 642, 642, 687, 687, 1236, 1236, 1351, 1351, 2707, 2707], "q = (1/2, 1/2, 1/2)": [298, 298, 333, 333, 386, 386, 428, 428, 456, 456, 508, 508, 597, 597, 613, 613, 711, 711, 1241, 1241, 1350, 1350, 2706, 2706], "q = (1/2, 0, 1/2)": [299, 299, 329, 329, 373, 373, 404, 404, 496, 496, 532, 532, 599, 599, 660, 660, 696, 696, 1219, 1219, 1355, 1355, 2670, 2670], "q = (1/2, 0, 0)": [308, 308, 329, 329, 390, 390, 444, 444, 484, 484, 523, 523, 567, 567, 655, 655, 697, 697, 1229, 1229, 1353, 1353, 2667, 2667]}, "dispersion_cm-1": {"(ζ, 0, 0)": {"ζ = 0": [0, 0, 0, 286, 320, 387, 395, 400, 405, 415, 457, 544, 570, 601, 641, 641, 756, 770, 1134, 1238, 1356, 1404, 2700, 2734], "ζ = 1/8*": [85, 89, 158, 329, 335, 390, 399, 407, 409, 441, 454, 533, 582, 595, 629, 635, 750, 768, 1146, 1240, 1354, 1397, 2692, 2724], "ζ = 1/4*": [172, 179, 290, 351, 376, 397, 410, 417, 444, 475, 495, 512, 562, 591, 608, 637, 733, 758, 1174, 1243, 1350, 1380, 2676, 2701], "ζ = 3/8*": [252, 263, 339, 351, 386, 398, 416, 446, 476, 493, 520, 538, 542, 565, 618, 651, 710, 731, 1205, 1241, 1349, 1364, 2666, 2680], "ζ = 1/2": [308, 308, 329, 329, 390, 390, 444, 444, 484, 484, 523, 523, 567, 567, 655, 655, 697, 697, 1229, 1229, 1353, 1353, 2667, 2667]}, "(0, ζ, 0)": {"ζ = 0": [0, 0, 0, 286, 320, 382, 387, 400, 415, 418, 537, 537, 570, 601, 623, 641, 678, 830, 1134, 1169, 1401, 1404, 2700, 2934], "ζ = 1/8*": [60, 71, 96, 282, 326, 381, 388, 392, 395, 440, 530, 538, 568, 581, 627, 658, 674, 827, 1135, 1169, 1398, 1404, 2707, 2925], "ζ = 1/4": [116, 137, 185, 268, 327, 365, 378, 390, 391, 465, 512, 541, 548, 564, 643, 658, 678, 819, 1138, 1167, 1393, 1404, 2729, 2897], "ζ = 3/8*": [165, 198, 247, 258, 302, 341, 376, 391, 403, 474, 495, 530, 543, 560, 639, 665, 683, 811, 1141, 1165, 1389, 1403, 2764, 2857], "ζ = 1/2": [194, 227, 243, 263, 297, 324, 375, 392, 432, 434, 509, 522, 545, 558, 633, 675, 680, 808, 1143, 1164, 1387, 1403, 2804, 2815]}, "(0, 0, ζ)": {"ζ = 0": [0, 0, 0, 286, 330, 382, 387, 395, 400, 457, 537, 541, 544, 570, 608, 641, 756, 806, 1134, 1169, 1356, 1430, 2734, 2795], "ζ = 1/8*": [54, 61, 95, 280, 326, 384, 388, 393, 401, 461, 538, 539, 542, 568, 608, 639, 757, 802, 1136, 1168, 1357, 1427, 2735, 2792], "ζ = 1/4*": [106, 120, 182, 261, 310, 386, 388, 391, 411, 467, 528, 541, 542, 565, 610, 635, 759, 794, 1139, 1164, 1363, 1416, 2739, 2783], "ζ = 3/8*": [154, 176, 233, 246, 290, 365, 392, 394, 429, 465, 523, 538, 545, 559, 615, 629, 763, 782, 1145, 1158, 1372, 1401, 2747, 2770], "ζ = 1/2": [197, 197, 225, 225, 327, 327, 394, 394, 450, 450, 529, 529, 552, 552, 622, 622, 771, 771, 1151, 1151, 1386, 1386, 2757, 2757]}}, "density_of_states": {"bin_width_cm-1": 200, "percent_of_modes": [2, 25, 31, 17, 0, 4, 12, 0, 0, 0, 0, 0, 0, 8, 0]}, "mean_frequency_cm-1": 792, "mean_frequency_by_element_cm-1": {"Al": 422, "O": 531, "H": 1686}, "debye_temperature_of_the_mean_frequency_K": 1520, "widest_gap_cm-1": 1235, "branch_groups": [{"branches": 18, "range_cm-1": [0, 830], "kinetic_energy_percent": {"O": 65, "Al": 33}}, {"branches": 2, "range_cm-1": [1134, 1243], "kinetic_energy_percent": {"H": 94}}, {"branches": 2, "range_cm-1": [1349, 1430], "kinetic_energy_percent": {"H": 96}}, {"branches": 2, "range_cm-1": [2665, 2934], "kinetic_energy_percent": {"H": 93}}], "zero_point_energy_meV_per_atom": 147.3, "vibrational_free_energy_meV_per_atom": {"50 K": 147, "100 K": 147, "200 K": 145, "298 K": 138, "600 K": 94, "1000 K": -11}, "vibrational_entropy_J_per_K_mol_atoms": {"50 K": 0.1, "100 K": 0.7, "200 K": 4.2, "298 K": 8.4, "600 K": 19.6, "1000 K": 30.0}, "isochoric_heat_capacity_J_per_K_mol_atoms": {"50 K": 0.3, "100 K": 2.2, "200 K": 8.4, "298 K": 12.7, "600 K": 18.8, "1000 K": 21.8}, "isochoric_specific_heat_at_298_K_J_per_g_K": 0.848, "mean_on_site_force_constant_N_per_m": {"Al": 333, "O": 345, "H": 200}, "rms_displacement_along_one_axis_at_298_K_Å": {"Al": 0.055, "O": 0.06, "H": 0.117}, "rms_displacement_along_one_axis_at_0_K_Å": {"Al": 0.042, "O": 0.049, "H": 0.111}, "rms_displacement_by_axis_at_298_K_Å": {"Al": {"a": 0.052, "b": 0.058, "c": 0.056}, "O": {"a": 0.06, "b": 0.06, "c": 0.06}, "H": {"a": 0.13, "b": 0.108, "c": 0.111}}}, "measured": ["Measured on AlO(OH) (diaspore, Pnma): heat capacity 53.1 J/(mol K) (298.15 K).", "Measured on AlOOH (diaspore, Pnma): heat capacity 53.12 J/(mol K), or 13.28 J/(K·mol of atoms) (298 K).", "Measured on Al2O3(H2O) (diaspore, Pnma): heat capacity 25.22 cal/(mol K) (298 K).", "Measured on AlOOH (boehmite, orthorhombic, Cmc21): highest zone-centre phonon 3290 cm⁻¹ (powder, 300 K, FTIR).", "Measured on Al2O3(H2O) (diaspore, Pnma): standard entropy 70.54 J/(mol K) (298 K).", "Measured on Al2O3(H2O) (diaspore, Pnma): standard entropy 70.67 J/(mol K) (298 K)."], "ground_state": {"method": "r²SCAN", "program": "dft", "energy_above_hull_meV_per_atom": 26, "magnetic_order": "none"}, "notes_on_the_results": {"notes": ["The zone's boundary is listed only where a wave doubles the cell. The softest mode there has 61% of its kinetic energy on Al and 38% on O, and moves the atoms mostly along a.", "The remaining notes are on the crystal's structure and ground state.", "The crystal lies 26 meV per atom above another structure of this formula, a measured one (COD 9005758) in space group Pnma."]}, "run_times": {"this_property": ["r²SCAN single point, 65 runs: from 10 s (8 atoms, 256 k-points) to 28 s (16 atoms, 128 k-points) on 4 vCPUs (Intel Xeon), summing to 23 min.", "r²SCAN single point, 76 runs (32 atoms, 64 k-points): 4 to 21 s each on 16 vCPUs, summing to 15 min.", "r²SCAN DFPT permittivity and Born charges with their ground state (8 atoms, 144 k-points, further k-points of its own for the field's response): 9 s on 4 vCPUs (Intel Xeon Platinum 8259CL).", "phonopy, phonon spectrum and thermal properties from given force constants (8 atoms): 2 s on 4 vCPUs (AMD EPYC).", "phonopy, phonon density of states from given force constants (8 atoms): 1 s on 4 vCPUs (AMD EPYC).", "phonopy, phonon dispersion from given force constants (8 atoms): 1 s on 4 vCPUs (AMD EPYC).", "Together these used 5.5 vCPU-hours."]}}